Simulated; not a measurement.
{"formula": "Cr3Al", "space_group": "Pm-3n", "property": "magnetocrystalline anisotropy and orbital moments", "method": {"name": "r²SCAN with spin–orbit coupling, in the projected form, by second variation, summed by tetrahedra, without the spins' canting", "program": "dft", "known_error": "On 20 ferromagnetic metals in our tests, given their measured structures and orders, it had the measured easy direction for 16 and the anisotropy constant within a factor of two for 10, but another order can reverse its sign. r²SCAN has no unique form for spins that can tilt. On 60 random magnets with small cells, in the DFT code but with smearing, older PAW data and coarser k-meshes, the spin–orbit part in its multicollinear form, which we trust less, differed from the projected form's by a median of 21%, and had the other sign for 6."}, "notes": ["The anisotropy is for 0 K, and includes the dipolar energy. We haven't tested the orbital moments against measurements.", "The remaining notes are on the crystal's structure and ground state.", "r²SCAN puts the magnetic metals Cr, Fe and Co too low in energy beside many of their compounds, so one that has been made can seem unstable, most of all where that element is among its competing phases.", "r²SCAN can give a metal moments that are too large, or that the real one lacks, and can choose the wrong order.", "r²SCAN's large moments on Cr made several metals' volumes over 5% too large in our tests."], "caution": "The crystal's structure or ground state is in some doubt; see the notes after the results.", "structure": {"cell": {"a": 4.88}, "sites": [["Cr", "6c", 0.25, 0, 0.5], ["Al", "2a", 0, 0, 0]], "relaxed_in": "r²SCAN", "starting_structure": "a calculated one from the Alexandria database"}, "values": {"anisotropy_constant_MJ_per_m3": 0.42, "anisotropy_energy_meV_per_magnetic_atom": 0.051, "easy_axis": "[1 −1 −1]", "direction_is_clear_of_the_k_point_error": true, "orbital_moments_μB": {"spins along [1 −1 −1]": {"Cr": -0.011}, "spins along [110]": {"Cr": -0.01}}}, "ground_state": {"method": "r²SCAN", "program": "dft", "energy_above_hull_meV_per_atom": 141, "magnetic_order": "antiferromagnetic"}, "notes_on_the_results": {"notes": ["In the calculated order, spins are opposed in all of the Cr–Cr pairs at 2.44 Å and in half at 2.99 Å. The real crystal's pattern can be another.", "Spin–orbit coupling is added to the collinear state by second variation. In r²SCAN the spin moments within atomic spheres are Cr ±2.94 μB.", "The easy axis is [1 −1 −1]. Spins at right angles to it, along [110], cost 0.051 meV per magnetic atom more, so K = 0.42 MJ/m³, to within about 0.01 from the k-points and how they are summed. The order has less symmetry than the crystal, and these directions are for one of its domains.", "In meV per magnetic atom, the energy along [110] less that along [1 −1 −1] is made of +0.0201 from spin–orbit coupling in second variation with smearing, −0.0001 from removing the smearing and +0.0312 from the dipolar fields between the atoms (without a sample's shape). Half the change in each element's spin–orbit energy is Cr +0.0207, Al −0.0010. That splits what two elements cause together equally between them, and would add up to the first part if second order were exact.", "Orbital moments are means over a site's atoms, projected on orthogonalised (Löwdin) atomic orbitals, in second variation, and positive where parallel to the atom's spin.", "The dipolar part is summed over the spin density of the run without spin–orbit coupling. It leaves out each atom's field on itself, taking an atom to be all the points that lie nearest to it. With touching spheres as the atoms, it would be +0.0295 meV per magnetic atom, in place of +0.0312.", "In its projected form, r²SCAN sees the spin density only along the direction that is being tested, so a tilt of the spins away from that direction has no exchange field. Symmetry lets the spins cant when they lie along some of these directions. The projected form leaves out the energy of that canting, which can exceed the whole anisotropy, and reverse its sign.", "The finest k-mesh has 4,000 points. The directions' energies are summed on it by tetrahedra, which have no smearing but converge more slowly with the k-mesh. The density, the spin and orbital moments and the elements' shares have a Gaussian smearing of 0.1 eV. The PAW data and the cutoff, of 528 eV, are the defaults of the DFT code.", "The remaining notes are on the crystal's structure and ground state.", "In its magnetic order, a distortion strains the crystal by up to 0.6% and shifts atoms by up to 0.09 Å, which is averaged out in the structure that is given."]}, "run_times": {"this_property": ["r²SCAN single point (8 atoms, 500 k-points, spin-polarised): 26 s on 4 vCPUs (Intel Xeon).", "NumPy and SciPy, dipolar sum over the spin density: 3 s on 4 vCPUs (Intel Xeon).", "r²SCAN single point with force-theorem magnetic anisotropy, continued from the converged state (8 atoms, 500 k-points, 4,000-point k-mesh for the non-self-consistent bands, spin-polarised): 4.4 min on 4 vCPUs (Intel Xeon).", "Together these used 20 vCPU-minutes."]}}